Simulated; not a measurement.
{"formula": "Li2Pt3B", "space_group": "P4_332", "property": "the elastic constants, and the bulk, shear and Young's moduli, in a hybrid", "method": {"name": "small strains in a hybrid, starting from the crystal as relaxed in B3LYP", "program": "dft", "run_in": "B3LYP", "as_run": ["There are no elastic constants in B3LYP. A strained cell's energy doesn't fit a stress that is linear in the strain, as happens near an instability. That was in r²SCAN at B3LYP's lattice, where the cells are first relaxed, so none was run in B3LYP."], "in_general": "The crystal is strained slightly along each independent direction, in the hybrid that relaxed it and its own magnetic order. Each cell's atoms are relaxed on a coarse k-mesh, and r²SCAN's change of stress on a fine one corrects for that, except in a magnetic or correlated insulator, or where a strain nearly closes r²SCAN's gap. The moduli are Hill's means at 0 K. The DFT code relaxes the crystal and each strained cell's atoms, and gives the stresses. Our own scripts combine them and fit the constants."}, "structure": {"cell": {"a": 6.879}, "sites": [["Li", "8c", 0.4469, 0.4469, 0.4469], ["Pt", "12d", 0.125, 0.6886, 0.5614], ["B", "4a", 0.125, 0.125, 0.125]], "relaxed_in": "B3LYP", "starting_structure": "a measured one from the Crystallography Open Database"}, "values": {"bulk_modulus_in_GPa": null, "shear_modulus_in_GPa": null, "Young's_modulus_in_GPa": null}, "notes_on_the_results": {"notes": ["There are no elastic constants in B3LYP. A strained cell's energy doesn't fit a stress that is linear in the strain, as happens near an instability. That was in r²SCAN at B3LYP's lattice, where the cells are first relaxed, so none was run in B3LYP."]}, "run_times": {"this_calculation": ["r²SCAN relaxation in a fixed cell for the elastic constants, 3 runs (24 atoms, 9×9×9 k-mesh): from 35 s (3 steps) to 9.7 min (13 steps) on 16 vCPUs (AMD EPYC), summing to 19 min."]}}